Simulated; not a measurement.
{"step": "Ru(tmm)(CO)3* + O* → Ru(CH2C(CH)CH2)(CO)3* + OH*", "abbreviations": {"tmm": "trimethylenemethane, C4H6"}, "face": "Ru(10-11)", "about": "Part of a network of reactions for the thermal atomic layer deposition of Ru on itself. The slab was cut from the crystal at rev-vdW-DF2's lattice (a = 2.711, c = 4.276 Å), and is 6.5 Å thick, with its lowest 50% of atoms held. In rev-vdW-DF2 its surface energy is 10% above that of the lowest face that was tried, (0001). In rev-vdW-DF2's tests of this slab with Cl, CO and an adatom, a finer k-mesh than the energies' moved an energy of adsorption by up to 0.02 eV (1.0%), a wider cell (where the site was the same) by 0.008 eV (0.4%), and more held layers by 0.09 eV (4.8%), where the percentages are of those energies' mean size.", "method": "Plane-wave PAW DFT in our DFT code. rev-vdW-DF2 made the structures and vibrations, from starts that learned potentials proposed, and r²SCAN+rVV10, optB88-vdW and RPBE are single points on those structures. optB88-vdW is close kin to rev-vdW-DF2, so their agreement shows little, and RPBE has no dispersion, so it binds large fragments too weakly. A star marks what is adsorbed. Each fragment is alone in its cell on a clean face, where a film that grows is crowded and rough. Energies are electronic, with no zero-point energy unless they say so. The slab is Ru96, with its lowest 48 atoms held, in a cell of 1.59 nm² by 25 Å, with a dipole correction. Its k-mesh is 2×2 shifted for structures and 2×2 shifted for energies, which are extrapolated from a Gaussian smearing of 0.2 eV. Each energy had a search for lower electronic states. rev-vdW-DF2's also tested for a magnet, and the other methods have spin only where it found one. Wavenumbers are with the slab held still, so by the reduced mass the stretch of a bond to one of its atoms is too low, by up to about half where that atom is much the lighter. Reactants and products are each at their lowest found, and apart, from runs that aren't among those timed here. For a metal complex that any cycle doses, a whole silane, H2, O2, O3 and N2O, that is only among the forms in which it lands from the gas. Atoms count as bonded within 1.22 times the sum of their covalent radii plus 0.1 Å, and hollows of different stacking aren't told apart.", "search": "The learned potential PET-MAD began 18 scans and 40 guesses with the bonds half made, and refined the lowest, which it also tried at 24 other places. Another learned potential climbed from 32 copies of the lowest tops. DFT tried 3 of the lowest paths, and a lower one may exist. Moves between sites and conformers are taken to be faster than the step. One calculator jumped between all these structures, which is the likely cause of any warning on its trajectory's energy.", "known_errors": ["Against 15 barriers of small molecules on Ru, Rh, Ir and NiAl, derived from measurements (three are those of functionals that match molecular beams, one of them RPBE), the mean absolute error was 0.41 eV (46% of the mean size) in rev-vdW-DF2, 0.50 (55%) in r²SCAN+rVV10, 0.35 (39%) in optB88-vdW and 0.16 (18%) in RPBE. On average rev-vdW-DF2 put the 7 from the gas 0.56 eV (77%) too low, the 5 splittings on the surface 0.29 eV (31%) too low and the 3 recombinations 0.28 eV (22%) too high. In rev-vdW-DF2, 29 differences between them of over 0.2 eV (0.87 on average) were 58% off, and 86% had the right sign. So rev-vdW-DF2 missed our pass mark (0.2 eV and 25%, with differences under 50% off and 85% right in sign). RPBE met it. Trends between faces are barely tested. No measured case had a halogen, a precursor or a large ligand, or was on Mo or a silicide.", "In all 26 whole reactions that were checked against tabulated enthalpies (of metal halides, carbonyls and RuO₄), all four methods put the way from the gaseous precursor to the film too far uphill, by a mean 1.6 to 1.9 eV a molecule (47% to 57% of the mean size). Their spread doesn't show this error, and how it's shared among the steps is unknown.", "A random 162 steps were searched again on PET-MAD alone, about three times as hard and from another seed. In rev-vdW-DF2 its top was over 0.1 eV lower (about 14% of a typical barrier) in 24, and that much higher in 11. Only 10 of the lower ones were converged saddles that lead to the products, and those were at most 0.5 eV lower.", "As a test of the program alone, VASP made r²SCAN+rVV10 single points on the same structures for 1099 steps of smaller fragments without spin. Its barriers differed from our DFT code's by a mean 0.004 eV (0.6% of their mean size), and by at most 0.03."], "outcome": "The top is a saddle that was converged on DFT's forces, with a negative curvature along its mode. DFT relaxations from its two sides gave the structures before and after it. Those could stop at 0.05 eV/Å, so either may be a shelf and no true minimum.", "top_above_the_reactants_eV": {"rev-vdW-DF2": 1.35, "r²SCAN+rVV10": 1.4, "optB88-vdW": 1.43, "RPBE": 1.43, "range": "0.08 eV, 6% of their mean size (0.08 eV without RPBE)"}, "reaction_energy_eV": {"rev-vdW-DF2": -0.15, "r²SCAN+rVV10": -0.19, "optB88-vdW": -0.19, "RPBE": -0.08, "range": "0.11 eV, 72% of their mean size (0.04 eV without RPBE)", "signs": "agree"}, "rates": {"about": "By transition-state theory, at kT/h over the highest in free energy of the top and the two sides, with no tunnelling, diffusion or count of equivalent paths. Where two fragments meet, a constant is per site, and is to be multiplied by both coverages. The adsorbate's atoms vibrate harmonically on a rigid slab, with imaginary modes and those under 50 cm⁻¹ raised to that, which understates the entropy of what is loosely bound.", "°C": [200, 300, 400], "forward": {"rev-vdW-DF2_zero_point_change_to_the_top_eV": -0.16, "rev-vdW-DF2_prefactor_over_the_top_at_300_°C_per_s": "7.8e+12", "log10_rate_constant_per_s": {"rev-vdW-DF2": [0.2, 2.5, 4.1], "r²SCAN+rVV10": [-0.4, 2.0, 3.7], "optB88-vdW": [-0.6, 1.8, 3.5], "RPBE": [-0.7, 1.7, 3.5], "range": [0.9, 0.8, 0.6], "range_without_RPBE": [0.8, 0.7, 0.6]}}, "backward": {"rev-vdW-DF2_zero_point_change_to_the_top_eV": -0.14, "rev-vdW-DF2_prefactor_over_the_top_at_300_°C_per_s": "1.6e+12", "log10_rate_constant_per_s": {"rev-vdW-DF2": [-2.3, 0.3, 2.0], "r²SCAN+rVV10": [-3.2, -0.5, 1.4], "optB88-vdW": [-3.5, -0.7, 1.2], "RPBE": [-2.4, 0.2, 2.0], "range": [1.2, 1.0, 0.8], "range_without_RPBE": [1.2, 1.0, 0.8]}}}, "in_rev-vdW-DF2": {"apart": {"Ru(tmm)(CO)3*": "Ru to 4 Ru; C to 2 Ru (×3); O to 1 Ru; O to 2 Ru", "O*": "O to 3 Ru", "Ru(CH2C(CH)CH2)(CO)3*": "Ru to 4 Ru; C to 1 Ru (×5); O to 1 Ru (×2); C to 3 Ru", "OH*": "O to 3 Ru"}, "along_the_path": {"before": {"eV_against_the_top_on_the_structures_mesh": -1.23, "parting_C6–H8_Å": 1.1, "forming_H8–O18_Å": 2.59, "bonded": "Ru to 4 Ru; C to 1 Ru; C to 2 Ru (×2); O to 1 Ru; O to 2 Ru; O to 3 Ru"}, "top": {"eV_against_the_top_on_the_structures_mesh": 0.0, "parting_C6–H8_Å": 1.54, "forming_H8–O18_Å": 1.31, "bonded": "Ru to 4 Ru; C to 3 Ru; H to 1 Ru; C to 2 Ru (×2); O to 1 Ru; O to 2 Ru; O to 3 Ru"}, "after": {"eV_against_the_top_on_the_structures_mesh": -0.73, "parting_C6–H8_Å": 2.78, "forming_H8–O18_Å": 0.98, "bonded": "Ru to 4 Ru; C to 3 Ru (×2); O to 1 Ru; C to 2 Ru; O to 2 Ru (×2)"}}, "at_the_top": {"bonds_to_the_slab_Å": {"Ru1–Ru(s)": [2.73, 2.78, 2.79, 2.87], "C6–Ru(s)": [2.14, 2.18, 2.4], "H8–Ru(s)": [1.88], "C12–Ru(s)": [2.07, 2.26], "O13–Ru(s)": [2.21], "C16–Ru(s)": [1.98, 2.04], "O17–Ru(s)": [2.22, 2.35], "O18–Ru(s)": [2.07, 2.13, 2.17]}, "own_bonds_Å": {"Ru1–C2": 2.22, "Ru1–C5": 2.31, "C2–C5": 1.44, "C5–C6": 1.49, "C6–H7": 1.15, "Ru1–C9": 2.3, "C5–C9": 1.44, "Ru1–C12": 2.03, "C12–O13": 1.24, "Ru1–C14": 1.9, "C14–O15": 1.15, "Ru1–C16": 2.29, "C16–O17": 1.3}, "bader_charge_e": -2.03, "bader_charges_e": {"Ru1": 0.61, "C2": -0.12, "C5": -0.05, "C6": -0.48, "C9": -0.13, "C12": 0.46, "O13": -1.07, "C14": 0.97, "O15": -1.1, "C16": 0.29, "O17": -1.06, "O18": -0.92}, "work_function_eV": {"clean": 5.2, "with_it": 5.0}, "d_band_centre_of_the_bonded_atoms_when_clean_eV": -1.38, "largest_move_of_a_slab_atom_Å": 0.13, "wavenumbers_cm-1": "1614i 57 65 93 102 111 139 164 190 202 238 256 268 272 292 307 314 329 373 382 411 419 422 436 449 468 487 506 537 555 577 688 746 786 822 905 944 961 995 1048 1118 1200 1255 1291 1417 1421 1435 1442 1997 2480 3014 3025 3103 3112", "structure_Å": "Ru1 0.00 0.00 1.94; C2 -1.28 -1.49 2.98; H3 -1.36 -2.48 2.52; H4 -1.00 -1.48 4.03; C5 -2.19 -0.46 2.53; C6 -3.31 -0.69 1.57; H7 -4.17 0.03 1.80; H8 -4.26 -1.88 1.78; C9 -1.83 0.84 3.05; H10 -1.53 0.90 4.10; H11 -2.32 1.73 2.65; C12 1.20 -1.58 1.51; O13 2.02 -2.28 2.12; C14 0.98 0.31 3.54; O15 1.58 0.50 4.51; C16 1.33 1.70 1.19; O17 2.16 2.60 1.62; O18 -5.25 -2.64 1.39; Ru(s) 1.83 0.26 -0.15; Ru(s) 0.14 -1.86 -0.25; Ru(s) -0.26 1.94 0.03; Ru(s) -1.97 -0.15 -0.01; Ru(s) -4.51 0.30 -0.25; Ru(s) -3.60 -2.22 0.05; Ru(s) 2.77 -2.27 0.04; Ru(s) 3.58 2.34 -0.24; Ru(s) 1.54 4.08 0.09; Ru(s) -6.23 -1.84 -0.23; Ru(s) -5.38 -4.30 0.06"}}, "notes": ["Whatever has over nine atoms other than H is in a wider cell than the rest. Each energy is taken against its own cell's clean slab."], "run_times": ["a search for a fragment's poses with the learned potential PET-MAD (113 atoms): 3,097 s on 16 vCPUs (Intel Xeon).", "a search for a step's saddles with the learned potential PET-MAD (114 atoms): 1,960 s on 16 vCPUs (AMD EPYC).", "rev-vdW-DF2 search for a saddle and its ends in our DFT code, with the learned potential PET-MAD choosing the steps, 2 runs (114 atoms): 1,369 to 6,711 s each on 16 vCPUs (AMD EPYC).", "rev-vdW-DF2 relaxation of a slab in our DFT code (96 atoms): 107 s on 16 vCPUs (Intel Xeon).", "rev-vdW-DF2 single point on a slab in our DFT code, with a search for lower electronic states, 3 runs (96 to 114 atoms): 45 to 599 s each on 16 vCPUs (AMD EPYC, Intel Xeon).", "r²SCAN+rVV10 single point on a slab in our DFT code, with a search for lower electronic states, 2 runs (96 to 114 atoms): 299 to 422 s each on 16 vCPUs (AMD EPYC, Intel Xeon).", "optB88-vdW single point on a slab in our DFT code, with a search for lower electronic states, 2 runs (96 to 114 atoms): 58 to 110 s each on 16 vCPUs (AMD EPYC).", "RPBE single point on a slab in our DFT code, with a search for lower electronic states, 2 runs (96 to 114 atoms): 39 to 63 s each on 16 vCPUs (AMD EPYC).", "searches for saddles and their ends with a learned potential, and not DFT (114 atoms): 21 s on one shared H100.", "rev-vdW-DF2 force constants of an adsorbate by finite differences in our DFT code, 3 runs (114 atoms): 1,244 to 1,863 s each on 16 vCPUs (AMD EPYC, Intel Xeon)."]}